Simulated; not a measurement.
{"material": "amorphous Ga₀.₈La₀.₂O₁.₀₉N₀.₂₇ on GaN", "family": "amorphous insulators on GaN and silicon carbide", "design": {"channel": "GaN", "host": "Ga", "guest": "La", "share": 0.2, "nitrogen": 0.2}, "what": "one cell of amorphous Ga₀.₈La₀.₂O₁.₀₉N₀.₂₇", "formula": "Ga40La10N14O54", "method": "Quenched from the melt with the learned potential PET-MAD, which also gave the vibrations, and relaxed with its cell in r²SCAN (our DFT code). The gap with vibrations is from one snapshot, so its difference from the gap at rest is noisy. A gap is at Γ. It passes over one filled level for every 20 anions, and up to as many empty ones that are spread over fewer than ten atoms. The optical permittivity is from r²SCAN in VASP.", "check_against_measurements": {"summary": "Barriers for holes were compared with 18 photoemission values from three groups, mostly of simple oxides on GaN. A change of insulator within one group's values was 0.63 eV off, against 1.03 eV for predicting no change, but among the metal oxides alone it was hardly better than predicting no change. Barriers for electrons failed the same check (1.6 eV off, no better than no change), and oxynitrides, the interface's own dipole and the other properties are unchecked.", "properties": {"barrier for holes": {"bar": "missed, with an error in a change of 0.63 eV, where 0.5 was allowed and predicting no change gives 1.03", "least_change_taken_as_resolved": "0.65 eV"}}, "failed": {"barrier for electrons": "an error in a change of 1.63 eV, against a bar of 0.50 and 1.60 for predicting no change"}}, "known_limit": "Against 12 measured cases on GaN and SiC, ten of this method's conduction edges were within about 0.8 eV, as often high as low. MgO's was about 3 eV too low, and that of an oxide of Al and Ti 1.5 eV too high. So a change in the barrier for electrons between insulators was no better than predicting none.", "caveats": ["By our own rule, a cell is partly crystallised if its cations' strongest Bragg peak is over half a perfect crystal's. Glassy ones have 0.15 to 0.4 of it, and some lie between.", "The hybrid's gaps of these glasses can miss those of real films by about 2 eV either way. Silica's is 9.9 eV against a measured 8.9 (Afanas'ev and Stesmans, 2000), and MgO's barriers on GaN are 2.3 eV for holes and 0.1 for electrons, against a measured 1.2 and 2.8 (Supardan and colleagues, 2019)."], "quench_ps": 14.7, "partly_crystallised": false, "density_g_cm3": 5.137, "optical_permittivity_zz": 3.881, "gap_ev": {"r2scan": 2.201, "hse06": 3.147, "dielectric_dependent_pbe0": 3.938, "dielectric_dependent_pbe0_with_vibrations": 3.649}, "cations": {"Ga": {"anions_around": 4.025, "median_bond_angstrom": 1.886}, "La": {"anions_around": 7.0, "median_bond_angstrom": 2.541}}, "largest_force_left_ev_angstrom": 0.038, "structure_from_learned_potential": {"lattice_angstrom": [[11.922, 0.0, 0.0], [0.0, 11.922, 0.0], [0.0, 0.0, 11.922]], "sites_fractional": [["O", 0.0136, 0.5853, 0.4324], ["Ga", 0.7668, 0.3863, 0.2024], ["O", 0.8922, 0.2063, 0.6422], ["O", 0.2808, 0.1184, 0.1952], ["O", 0.6363, 0.349, 0.6446], ["N", 0.1877, 0.9297, 0.8066], ["Ga", 0.1645, 0.8349, 0.9377], ["Ga", 0.781, 0.9419, 0.7256], ["La", 0.8224, 0.6153, 0.6209], ["O", 0.4698, 0.2533, 0.5049], ["O", 0.5314, 0.8174, 0.5465], ["Ga", 0.1039, 0.4581, 0.4676], ["Ga", 0.8806, 0.8537, 0.9633], ["O", 0.7889, 0.4725, 0.0772], ["Ga", 0.9997, 0.7433, 0.436], ["Ga", 0.491, 0.656, 0.0223], ["Ga", 0.3405, 0.1341, 0.3431], ["Ga", 0.3216, 0.758, 0.1678], ["Ga", 0.9617, 0.9713, 0.3244], ["O", 0.9365, 0.971, 0.7172], ["O", 0.2676, 0.891, 0.2458], ["O", 0.8282, 0.4907, 0.3089], ["Ga", 0.6182, 0.2904, 0.5033], ["O", 0.2554, 0.7522, 0.0325], ["Ga", 0.7337, 0.874, 0.2091], ["O", 0.4642, 0.7715, 0.1219], ["La", 0.5162, 0.4676, 0.7555], ["Ga", 0.1803, 0.219, 0.5566], ["Ga", 0.1821, 0.7852, 0.3332], ["O", 0.8589, 0.2706, 0.2358], ["N", 0.7079, 0.9797, 0.5879], ["O", 0.155, 0.973, 0.0268], ["La", 0.8735, 0.3004, 0.4398], ["O", 0.0696, 0.3361, 0.5573], ["Ga", 0.5545, 0.9614, 0.6007], ["Ga", 0.422, 0.1886, 0.6503], ["O", 0.0498, 0.0653, 0.2346], ["O", 0.3895, 0.591, 0.6625], ["N", 0.2505, 0.6568, 0.2648], ["La", 0.7182, 0.2204, 0.7719], ["Ga", 0.3355, 0.5714, 0.3631], ["Ga", 0.1794, 0.0019, 0.1712], ["N", 0.2998, 0.2913, 0.6379], ["O", 0.6509, 0.6191, 0.7303], ["O", 0.9149, 0.7784, 0.5523], ["N", 0.4231, 0.0292, 0.6492], ["N", 0.006, 0.5984, 0.1558], ["O", 0.4368, 0.6712, 0.4305], ["O", 0.4801, 0.0409, 0.9727], ["Ga", 0.3237, 0.6669, 0.7866], ["La", 0.0817, 0.0845, 0.8743], ["O", 0.9831, 0.6469, 0.728], ["O", 0.1222, 0.0966, 0.6269], ["O", 0.6029, 0.5831, 0.2542], ["O", 0.6144, 0.3529, 0.1716], ["O", 0.6044, 0.8452, 0.2937], ["N", 0.2428, 0.235, 0.4064], ["La", 0.0844, 0.8003, 0.6774], ["Ga", 0.5788, 0.7498, 0.4084], ["Ga", 0.0058, 0.3477, 0.9219], ["La", 0.1708, 0.5745, 0.0545], ["O", 0.1504, 0.7826, 0.484], ["Ga", 0.9714, 0.0766, 0.6097], ["N", 0.7038, 0.1879, 0.9865], ["O", 0.8816, 0.4358, 0.5876], ["Ga", 0.6913, 0.5394, 0.3703], ["O", 0.0497, 0.3965, 0.3319], ["O", 0.2555, 0.4857, 0.4711], ["O", 0.6686, 0.9729, 0.0979], ["O", 0.2708, 0.1823, 0.8714], ["O", 0.64, 0.6745, 0.9963], ["O", 0.0886, 0.302, 0.7905], ["O", 0.7188, 0.1807, 0.4565], ["La", 0.8462, 0.1171, 0.112], ["O", 0.0511, 0.4946, 0.93], ["Ga", 0.6373, 0.0457, 0.9602], ["Ga", 0.3586, 0.3966, 0.0121], ["Ga", 0.246, 0.3144, 0.786], ["Ga", 0.3151, 0.9473, 0.7235], ["N", 0.8285, 0.6044, 0.9082], ["O", 0.4411, 0.6391, 0.8797], ["Ga", 0.7045, 0.6885, 0.8533], ["Ga", 0.3442, 0.3479, 0.4683], ["O", 0.4526, 0.2756, 0.0168], ["Ga", 0.4191, 0.1652, 0.9063], ["O", 0.326, 0.7953, 0.6776], ["Ga", 0.765, 0.0303, 0.4479], ["O", 0.9086, 0.0034, 0.9669], ["N", 0.0246, 0.8221, 0.2944], ["O", 0.4398, 0.5151, 0.0861], ["Ga", 0.7825, 0.6312, 0.0637], ["Ga", 0.5144, 0.4642, 0.2181], ["O", 0.7864, 0.8229, 0.8329], ["Ga", 0.9837, 0.6293, 0.8805], ["O", 0.6812, 0.0243, 0.8137], ["N", 0.8725, 0.3469, 0.8356], ["La", 0.4812, 0.9709, 0.1731], ["O", 0.3252, 0.4251, 0.8638], ["O", 0.4983, 0.2259, 0.7839], ["La", 0.1303, 0.2653, 0.2012], ["O", 0.2351, 0.3893, 0.1008], ["Ga", 0.7875, 0.4522, 0.9141], ["O", 0.4122, 0.4364, 0.3332], ["O", 0.6736, 0.392, 0.4048], ["O", 0.1829, 0.6849, 0.8342], ["Ga", 0.607, 0.3022, 0.0216], ["N", 0.8231, 0.7808, 0.1123], ["Ga", 0.9786, 0.7504, 0.1489], ["Ga", 0.4167, 0.717, 0.5786], ["O", 0.4643, 0.0564, 0.3397], ["O", 0.9322, 0.0553, 0.4615], ["O", 0.0252, 0.2364, 0.0273], ["Ga", 0.9773, 0.5292, 0.285], ["O", 0.6946, 0.6597, 0.4608], ["N", 0.8066, 0.9837, 0.2975], ["N", 0.0174, 0.7671, 0.9733], ["O", 0.6364, 0.4067, 0.9047], ["Ga", 0.957, 0.3437, 0.6915]]}, "structure_after_r2scan": {"lattice_angstrom": [[12.219, 0.027, 0.251], [0.027, 11.973, 0.265], [0.251, 0.265, 11.585]], "sites_fractional": [["O", 0.0161, 0.5796, 0.4373], ["Ga", 0.7468, 0.3715, 0.2247], ["O", 0.9049, 0.1987, 0.6598], ["O", 0.2827, 0.1191, 0.189], ["O", 0.6384, 0.3738, 0.6281], ["N", 0.1798, 0.9293, 0.8015], ["Ga", 0.1549, 0.838, 0.9392], ["Ga", 0.7789, 0.9428, 0.719], ["La", 0.8254, 0.603, 0.6163], ["O", 0.4767, 0.2569, 0.501], ["O", 0.5227, 0.817, 0.5505], ["Ga", 0.11, 0.4565, 0.4641], ["Ga", 0.8744, 0.8547, 0.9651], ["O", 0.7845, 0.4617, 0.0959], ["Ga", 0.9986, 0.7368, 0.4348], ["Ga", 0.4848, 0.6613, 0.0142], ["Ga", 0.3411, 0.1346, 0.3362], ["Ga", 0.316, 0.7622, 0.1593], ["Ga", 0.9615, 0.9705, 0.323], ["O", 0.9329, 0.9571, 0.7091], ["O", 0.2671, 0.8906, 0.2432], ["O", 0.8342, 0.4826, 0.3317], ["Ga", 0.6196, 0.3001, 0.4948], ["O", 0.2545, 0.7562, 0.0218], ["Ga", 0.7395, 0.8789, 0.2103], ["O", 0.4583, 0.7724, 0.1172], ["La", 0.5236, 0.4809, 0.7511], ["Ga", 0.1861, 0.2198, 0.5571], ["Ga", 0.1758, 0.7832, 0.3286], ["O", 0.8449, 0.261, 0.2504], ["N", 0.7029, 0.9597, 0.5788], ["O", 0.149, 0.9722, 0.0287], ["La", 0.8885, 0.2915, 0.448], ["O", 0.0753, 0.3337, 0.5613], ["Ga", 0.5521, 0.9594, 0.5989], ["Ga", 0.4247, 0.1874, 0.6481], ["O", 0.0608, 0.0669, 0.2453], ["O", 0.3859, 0.5902, 0.6578], ["N", 0.2469, 0.6579, 0.2621], ["La", 0.7239, 0.2393, 0.766], ["Ga", 0.3364, 0.5777, 0.3601], ["Ga", 0.1835, 0.0042, 0.1712], ["N", 0.302, 0.2872, 0.6355], ["O", 0.6622, 0.6223, 0.7323], ["O", 0.9064, 0.7705, 0.5488], ["N", 0.4236, 0.0278, 0.6517], ["N", 0.0146, 0.6005, 0.1607], ["O", 0.4347, 0.6806, 0.4198], ["O", 0.4891, 0.0447, 0.9738], ["Ga", 0.3151, 0.6605, 0.7847], ["La", 0.0855, 0.0877, 0.8737], ["O", 0.9714, 0.6411, 0.7356], ["O", 0.1228, 0.0944, 0.6237], ["O", 0.6331, 0.5815, 0.2217], ["O", 0.6025, 0.3428, 0.17], ["O", 0.6088, 0.846, 0.2936], ["N", 0.2528, 0.2405, 0.4019], ["La", 0.074, 0.7934, 0.6826], ["Ga", 0.5785, 0.7539, 0.4159], ["Ga", 0.0076, 0.3495, 0.9301], ["La", 0.1724, 0.5754, 0.0518], ["O", 0.1416, 0.7789, 0.4847], ["Ga", 0.9765, 0.0717, 0.6095], ["N", 0.7033, 0.1919, 0.9827], ["O", 0.882, 0.4211, 0.5934], ["Ga", 0.6981, 0.5453, 0.3603], ["O", 0.0518, 0.3917, 0.3327], ["O", 0.2563, 0.4844, 0.4688], ["O", 0.6729, 0.9731, 0.0948], ["O", 0.277, 0.1817, 0.8756], ["O", 0.6308, 0.6772, 0.9944], ["O", 0.0964, 0.3041, 0.7981], ["O", 0.7236, 0.1876, 0.4784], ["La", 0.8469, 0.1267, 0.1066], ["O", 0.0465, 0.4943, 0.9418], ["Ga", 0.6433, 0.0512, 0.9559], ["Ga", 0.3644, 0.3997, 0.0128], ["Ga", 0.2524, 0.3169, 0.7883], ["Ga", 0.3084, 0.9439, 0.7168], ["N", 0.8223, 0.6042, 0.9283], ["O", 0.4358, 0.6468, 0.8715], ["Ga", 0.7125, 0.6892, 0.8559], ["Ga", 0.3502, 0.3494, 0.4661], ["O", 0.454, 0.2775, 0.012], ["Ga", 0.423, 0.167, 0.9057], ["O", 0.3135, 0.7946, 0.6714], ["Ga", 0.7664, 0.0356, 0.4471], ["O", 0.9111, 0.0025, 0.9708], ["N", 0.0218, 0.8216, 0.2897], ["O", 0.4442, 0.5164, 0.0831], ["Ga", 0.7513, 0.626, 0.0857], ["Ga", 0.5252, 0.468, 0.2133], ["O", 0.7801, 0.8291, 0.8391], ["Ga", 0.9732, 0.6266, 0.8946], ["O", 0.6947, 0.0414, 0.8052], ["N", 0.8786, 0.3493, 0.8459], ["La", 0.4873, 0.9633, 0.1743], ["O", 0.3285, 0.4285, 0.8602], ["O", 0.5029, 0.2287, 0.7756], ["La", 0.1355, 0.2621, 0.2034], ["O", 0.24, 0.3918, 0.1027], ["Ga", 0.7905, 0.4508, 0.9296], ["O", 0.4234, 0.4515, 0.3356], ["O", 0.6532, 0.3972, 0.3705], ["O", 0.1761, 0.6725, 0.834], ["Ga", 0.6046, 0.3013, 0.0185], ["N", 0.8169, 0.7733, 0.1193], ["Ga", 0.9705, 0.7462, 0.1479], ["Ga", 0.4045, 0.7205, 0.5708], ["O", 0.4589, 0.0524, 0.3396], ["O", 0.929, 0.0609, 0.4608], ["O", 0.0262, 0.2327, 0.0365], ["Ga", 0.9747, 0.5239, 0.2892], ["O", 0.6833, 0.652, 0.4611], ["N", 0.8111, 0.9883, 0.2939], ["N", 0.0107, 0.7691, 0.9701], ["O", 0.6431, 0.4113, 0.901], ["Ga", 0.9672, 0.3391, 0.6989]]}, "run_times": ["r²SCAN and HSE06 on the channel's crystal in our DFT code (4 atoms): 11 s on 16 vCPUs (Intel Xeon).", "melt, quench and vibrations of the glass with PET-MAD, 6 runs (118 atoms): 1,920 to 2,271 s each on 4 vCPUs (AMD EPYC).", "r²SCAN relaxation of the glass in our DFT code, 6 runs (118 atoms): 245 to 579 s each on 16 vCPUs (AMD EPYC, Intel Xeon).", "levels of the glass in our DFT code, once with HSE06 and twice with dielectric-dependent PBE0, 6 runs (118 atoms): 449 to 934 s each on 16 vCPUs (AMD EPYC, Intel Xeon).", "melt and quench of the insulator on the channel with PET-MAD, 10 runs (306 atoms): 1,355 to 2,861 s each on 16 vCPUs (AMD EPYC).", "r²SCAN relaxation of the stack in our DFT code, 10 runs (396 atoms): 473 to 1,225 s each on 16 vCPUs (AMD EPYC, Intel Xeon)."]}